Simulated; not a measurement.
{"formula": "LaMnF7", "space_group": "P2_1/c", "property": "effective masses", "method": {"name": "r²SCAN+U without spin–orbit coupling or phonons, as the bare bands' conductivity masses, averaged over each edge's carriers at 300 K", "program": "The DFT code and BoltzTraP2 26.3.1"}, "notes": ["A carrier's mass is the harmonic mean over directions.", "The distance to the next band is the least at one k-point, among the states within 0.1 eV of the edge.", "The moments are held in their order, which a real crystal may have lost at 300 K. Another order, even of nearly the same energy, can halve or double a heavy mass.", "Values are capped at 50 mₑ. A heavier mass is only rough, and the interpolation's noise can make it far too light.", "These masses can depend strongly on the U, and with the same U two codes differed by a quarter in one of our tests. Real carriers in such a crystal may hop as small polarons, which are left out.", "Coordinates of k are in the reciprocal axes of the conventional cell.", "The remaining notes are on the crystal's structure and ground state.", "In our tests on five chlorides and bromides, the gap in r²SCAN with a U was up to 1.5 eV too narrow. We have tested no fluoride, whose gap may be several eV too narrow.", "r²SCAN+U can choose the wrong magnetic order, or give one to a crystal that really has none."], "caution": "Some of these results are doubtful; see the notes after them.", "values": {"electron_mass_mₑ": 20, "electron_masses_by_direction_mₑ": {"at 8° from c": 13, "along b": 22, "at 8° from the normal to the bc plane": 36}, "electron_density_of_states_mass_mₑ": 20, "effective_density_of_conduction_states_at_300_K_per_cm3": 2.2e+21, "conduction_bottom_at": "zone-boundary point k = (0, 0.5, 0)", "distance_to_the_next_conduction_band_of_its_spin_eV": 0.0, "hole_mass_mₑ": "over 50", "hole_masses_by_direction_mₑ": {"at 4° from the normal to the ab plane": 40, "along b": 46, "at 4° from a": "over 50"}, "hole_density_of_states_mass_mₑ": 22, "effective_density_of_valence_states_at_300_K_per_cm3": 2.5e+21, "valence_top_at": "zone-boundary point k = (0, 0.5, 0)", "distance_to_the_next_valence_band_of_its_spin_eV": 0.0}, "structure": {"cell": {"a": 9.113, "b": 5.428, "c": 12.212, "beta": 118.92}, "sites": [["La", "4e", 0.1904, 0.238, 0.2619], ["Mn", "4e", 0.2768, 0.7436, 0.042], ["F", "4e", 0.0407, 0.6297, 0.7237], ["F", "4e", 0.0506, 0.7372, 0.954], ["F", "4e", 0.2673, 0.5616, 0.163], ["F", "4e", 0.2713, 0.0198, 0.1225], ["F", "4e", 0.2888, 0.5728, 0.4234], ["F", "4e", 0.2848, 0.0358, 0.4638], ["F", "4e", 0.4969, 0.2387, 0.3675]], "relaxed_in": "r²SCAN+U (U = 1.7 eV on Mn)", "starting_structure": "a guess, made by putting other elements into another crystal's structure, and relaxing or resizing it with learned potentials"}, "ground_state": {"method": "r²SCAN+U", "program": "dft", "energy_above_hull_meV_per_atom": 0, "magnetic_order": "antiferromagnetic", "kind_of_order_is_decided_in_this_method": false}, "notes_on_the_results": {"notes": ["Holes, whose edge lies at the zone-boundary point k = (0, 0.5, 0): 40.4 mₑ at 4° from the normal to the ab plane, 46.3 along b and 95 at 4° from a, with a harmonic mean of 53. Their density-of-states mass, with all bands and valleys, is 21.6 mₑ. At the edge's own wavevector, the next band of its spin lies 0.02 eV lower. Among the states within 0.1 eV of the edge, that vertical distance falls to zero.", "The remaining notes are on the crystal's structure and ground state.", "The magnetic order is undecided, since the lowest states are too close to rank with confidence.", "The gap depends on the order: in r²SCAN+U and on the same k-points, another state, with a net moment of 1.5 μB per formula unit, has a gap that is 0.09 eV narrower."], "on_the_method": {"known_error": "We have no test on magnets or on bands as narrow as its electrons' and holes', whose masses depend strongly on the functional and the U, and whose real carriers often hop as small polarons."}}, "run_times": {"this_property": ["r²SCAN+U single point with band energies, 7 runs (36 atoms, 72 k-points, spin-polarised): from 69 s (bands at 33 k-points) to 4.0 min (bands at 160 k-points) on 16 vCPUs (AMD EPYC), summing to 20 min.", "BoltzTraP2, band interpolation and Boltzmann transport (36 atoms, 40 bands, 256 irreducible k-points): 9 s on 4 vCPUs (AMD EPYC).", "Together these used 5.3 vCPU-hours."]}}